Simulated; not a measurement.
{"formula": "MgNi3P2", "space_group": "C2/m", "property": "Bader charges", "method": {"name": "r²SCAN, with Bader's analysis of the density", "program": "our DFT code", "known_error": "In our tests on over 100 crystals, our DFT code's and VASP's mean charges of an element differed by 0.01 e in the median, and by about 0.3 e at most, in perchlorates, where our DFT code's match a calculation with all the electrons."}, "notes": ["Sites are numbered by element in the order of the structure's list, and are given only where an element's atoms differ by 0.05 e or more.", "A Bader charge is not an oxidation state: in a salt it's usually smaller, and in an alloy it also counts how the atoms share the space.", "Our own script averages the atoms' charges, and gives any maximum of the density on a bond between two like atoms of a non-metal or metalloid to those atoms.", "Electrons between the atoms, as in an electride, count as an atom's unless the density has a maximum there."], "values": {"mean_charges_e": {"Mg": 1.68, "Ni": -0.02, "P": -0.8}, "charges_of_unlike_sites_e": {"Ni1": 0.0, "Ni2": 0.0, "Ni3": -0.04, "Ni4": -0.01, "Ni5": -0.06, "P1": -0.74, "P2": -0.7, "P3": -0.98}, "mean_basin_volumes_Å3": {"Mg": 5.6, "Ni": 11.8, "P": 17.0}}, "structure": {"cell": {"a": 14.781, "b": 3.536, "c": 8.975, "beta": 107.04}, "sites": [["Mg", "2a", 0, 0, 0], ["Mg", "4i", 0.1529, 0, 0.6971], ["Ni", "2d", 0, 0.5, 0.5], ["Ni", "4i", 0.0434, 0, 0.3249], ["Ni", "4i", 0.2223, 0, 0.3884], ["Ni", "4i", 0.3191, 0, 0.035], ["Ni", "4i", 0.3815, 0, 0.8042], ["P", "4i", 0.1993, 0, 0.135], ["P", "4i", 0.3624, 0, 0.5463], ["P", "4i", 0.4593, 0, 0.2164]], "relaxed_in": "r²SCAN", "starting_structure": "a calculated one from the Alexandria database"}, "ground_state": {"method": "r²SCAN", "program": "our DFT code", "energy_above_hull_meV_per_atom": 0, "magnetic_order": "none"}, "run_times": {"this_property": ["Our DFT code, r²SCAN single point with Bader charges (18 atoms, 480 k-points): 44 s on 16 vCPUs (AMD EPYC)."]}}